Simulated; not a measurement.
{"formula": "NH4VP2O7", "space_group": "P2_1/c", "property": "Bader charges", "method": {"name": "r²SCAN+U (U = 1 eV on V), with Bader's analysis of the density", "program": "our DFT code", "known_error": "In our tests on over 100 crystals, our DFT code's and VASP's mean charges of an element differed by 0.01 e in the median, and by about 0.3 e at most, in perchlorates, where our DFT code's match a calculation with all the electrons."}, "notes": ["Sites are numbered by element in the order of the structure's list, and are given only where an element's atoms differ by 0.05 e or more.", "A Bader charge is not an oxidation state: in a salt it's usually smaller, and in an alloy it also counts how the atoms share the space.", "Our own script averages the atoms' charges, and gives any maximum of the density on a bond between two like atoms of a non-metal or metalloid to those atoms.", "The remaining notes are on the crystal's structure and ground state.", "In our tests on oxides, the gap in r²SCAN with a U missed measured ones by 0.5 eV on average, and was about as often too wide as too narrow.", "r²SCAN+U can choose the wrong magnetic order, or give one to a crystal that really has none."], "caution": "The crystal's structure or ground state is in some doubt; see the notes after the results.", "values": {"mean_charges_e": {"N": -1.17, "H": 0.5, "V": 2.08, "P": 3.89, "O": -1.53}, "charges_of_unlike_sites_e": {"O1": -1.53, "O2": -1.51, "O3": -1.51, "O4": -1.53, "O5": -1.6, "O6": -1.52, "O7": -1.52}, "mean_basin_volumes_Å3": {"N": 14.9, "H": 2.5, "V": 8.0, "P": 2.8, "O": 15.5}}, "structure": {"cell": {"a": 7.472, "b": 10.155, "c": 8.264, "beta": 106.15}, "sites": [["N", "4e", 0.1861, 0.176, 0.0553], ["H", "4e", 0.1131, 0.2595, 0.0119], ["H", "4e", 0.201, 0.1235, 0.9545], ["H", "4e", 0.1101, 0.1194, 0.1164], ["H", "4e", 0.3162, 0.3029, 0.6362], ["V", "4e", 0.2384, 0.6036, 0.2585], ["P", "4e", 0.1337, 0.5977, 0.8293], ["P", "4e", 0.4391, 0.6319, 0.6875], ["O", "4e", 0.0021, 0.5016, 0.2751], ["O", "4e", 0.0887, 0.7361, 0.7575], ["O", "4e", 0.146, 0.5927, 0.0138], ["O", "4e", 0.3207, 0.6078, 0.5095], ["O", "4e", 0.3349, 0.5578, 0.8093], ["O", "4e", 0.3689, 0.0695, 0.7716], ["O", "4e", 0.4561, 0.7235, 0.2391]], "relaxed_in": "r²SCAN+U (U = 1 eV on V)", "starting_structure": "a calculated one from the Materials Project"}, "ground_state": {"method": "r²SCAN+U", "program": "our DFT code", "energy_above_hull_meV_per_atom": 0, "magnetic_order": "ferromagnetic", "kind_of_order_is_decided_in_this_method": false}, "notes_on_the_results": {"notes": ["The basins leave out 2% of the cell, where the density is under 0.001 electrons per bohr³.", "The remaining notes are on the crystal's structure and ground state.", "The magnetic order is undecided, since the lowest states are too close to rank with confidence.", "The gap depends on the order: in r²SCAN+U and on the same k-points, another state, with opposed spins and no net moment, has a gap that is 0.07 eV wider."]}, "run_times": {"this_property": ["Our DFT code, r²SCAN+U single point with Bader charges (60 atoms, 72 k-points, spin-polarised): 2.4 min on 16 vCPUs (AMD EPYC)."]}}